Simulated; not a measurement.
{"formula": "SrAlTcO5", "space_group": "C2/c", "property": "orbital make-up of the electronic states", "method": {"name": "r²SCAN, with Löwdin's projections of the states", "program": "our DFT code", "known_error": "In our tests on 61 crystals, our DFT code and VASP agreed within 0.05 eV on a centre and 1 point on a share nine times in ten, but another choice of orbitals often changes a share by 10 to 60% of itself, and typically moves a centre by 0.1 eV, or by 0.3 for an early metal's d and 0.7 for a metal's p."}, "notes": ["Our DFT code projects the states on free atoms' orbitals, made orthogonal by Löwdin's method, and our own script averages over energy, so counts and shares are approximate.", "A shell's centre is the mean energy of the middle 80% of its filled states, over all its element's atoms, and its marks are the means around their 10% and 90% points. Its count includes its share of the bonds, so a formally empty shell has one too.", "What a shell has below the lowest energy that is counted, as in the 2s bands of N, O and F, is left out, so its count can be short.", "Energies are from the valence-band top, and states are counted down to −12 eV. A shell may have gaps between its marks, so its centre is a mean and needn't be a level. Weight in a distant band can pull a mark far out, and the centre too.", "The shares of the highest filled and the lowest empty state are means over any states that are degenerate with them. Those within 0.3 eV can differ, since a flatter band nearby can outweigh that state.", "The rest of the states lies in shells that aren't named, such as most elements' outer s, or in no orbital, as between the atoms. Most metals' empty p shells aren't projected on, so their neighbours' counts and shares take in part of that weight.", "The empty d shell of Sr is projected on for the shares, and not for the counts.", "The d shell of Sr is wide enough to take in part of the neighbours' states, so its weight in the filled states can be too high.", "The remaining notes are on the crystal's structure and ground state.", "r²SCAN can choose the wrong magnetic order, or give one to a crystal that really has none."], "caution": "The crystal's structure or ground state is in some doubt; see the notes after the results.", "values": {"filled_shells": {"Al 3p": {"electrons_per_atom": 0.7, "centre_eV": -4.44, "lower_mark_eV": -6.3, "upper_mark_eV": -2.3}, "Tc 4d": {"electrons_per_atom": 4.5, "centre_eV": -4.53, "lower_mark_eV": -7.2, "upper_mark_eV": -0.3}, "O 2p": {"electrons_per_atom": 5.1, "centre_eV": -3.73, "lower_mark_eV": -6.4, "upper_mark_eV": -1.9}}, "shares_within_0.3_eV_of_the_valence_band_top_percent": {"Tc 4d": 53, "O 2p": 42, "Al 3p": 2, "Sr 4d": 1, "the rest": 3}, "shares_within_0.3_eV_of_the_conduction_band_bottom_percent": {"Tc 4d": 58, "O 2p": 37, "Sr 4d": 1, "Al 3p": 1, "the rest": 3}, "shares_of_the_highest_filled_state_percent": {"Tc 4d": 53, "O 2p": 43, "Sr 4d": 1, "Al 3p": 1, "the rest": 2}, "shares_of_the_lowest_empty_state_percent": {"Tc 4d": 57, "O 2p": 37, "Sr 4d": 2, "Al 3p": 1, "the rest": 3}}, "structure": {"cell": {"a": 6.821, "b": 9.091, "c": 7.267, "beta": 114.56}, "sites": [["Sr", "4e", 0, 0.3316, 0.25], ["Al", "4e", 0, 0.6894, 0.25], ["Tc", "4a", 0, 0, 0], ["O", "4e", 0, 0.0505, 0.25], ["O", "8f", 0.0954, 0.2039, 0.6015], ["O", "8f", 0.1996, 0.4343, 0.9063]], "relaxed_in": "r²SCAN", "starting_structure": "a calculated one from the Alexandria database"}, "ground_state": {"method": "r²SCAN", "program": "our DFT code", "energy_above_hull_meV_per_atom": 60, "magnetic_order": "antiferromagnetic"}, "notes_on_the_results": {"notes": ["The remaining notes are on the crystal's structure and ground state.", "Without a U, the gap in r²SCAN of a compound with moments on an open d shell can be several times too narrow."]}, "run_times": {"this_property": ["Our DFT code, r²SCAN single point with density of states, 2 runs (32 atoms, 100 k-points, 486-point k-mesh for the density of states, spin-polarised): 2.9 to 4.8 min each on 16 vCPUs (Intel Xeon).", "Of these, the runs added for the analysis of the shells (methods run: r²SCAN) used 77 vCPU-minutes.", "Of these, the runs added for the analysis of the band edges (methods run: r²SCAN) used 47 vCPU-minutes.", "A calculation may also rest on runs that weren't added for it."]}}